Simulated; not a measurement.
{"formula": "Mg2Ta2O7", "space_group": "P-1", "property": "surface energy and band edges", "of": {"face": "(0 0 1)", "termination": "half a plane of O, with O at 0.60 Å and Mg at 1.28 Å beneath it as cut"}, "method": {"name": "r²SCAN on a slab, with HSE06 for the band edges that are marked so", "program": "dft", "known_error": "In our tests on ten faces, ionisation energies were on average 0.4 eV off in HSE06 and 0.8 in r²SCAN, and up to 1.1 and 1.7 too low (MgO), and seven faces' affinities 0.3 and 0.4 eV off on average, and up to 0.9 and 1.2; the surface energy is untested."}, "notes": ["The band edges are the crystal's own, and leave out the face's states in the gap.", "The cut leaves half of one plane on each side, and a face that ends in a whole plane can have very different values.", "The cut breaks 7.5 Mg–O (1.96 Å) and 3.7 Ta–O (1.92 Å) bonds per nm², for the two new faces together.", "The slab is bare and stoichiometric. A learned potential (PET-OMat) chose its cut and starting positions, from which r²SCAN relaxed it, with its middle held. A reconstruction may have been missed.", "The values leave out spin–orbit coupling.", "The remaining notes are on the crystal's structure and ground state.", "In a wide-gap oxide of Ti, V, Nb, Ta, Mo or W, the gap in r²SCAN is typically 0 to 15% below the measured edge of absorption, by our tests."], "caution": "Some of these results are doubtful; see the notes after them.", "values": {"surface_energy_J_per_m2": 1.14, "ionisation_energy_eV": 7.89, "electron_affinity_eV": 3.41, "ionisation_energy_hse06_eV": 8.67, "electron_affinity_hse06_eV": 3.09, "gap_at_face_eV": 3.99, "filled_surface_states_above_valence_top_eV": 0.49, "tensile_surface_stress_averaged_over_directions_N_per_m": 1.1, "outer_atoms_move_out_from_slab_middle_A": {"O": -0.41}}, "structure": {"cell": {"a": 5.26, "b": 5.095, "c": 5.429, "alpha": 102.3, "beta": 101.92, "gamma": 92.88}, "sites": [["Mg", "2i", 0.034, 0.3414, 0.252], ["Ta", "2i", 0.4194, 0.2073, 0.8087], ["O", "1f", 0.5, 0, 0.5], ["O", "2i", 0.1254, 0.3201, 0.6163], ["O", "2i", 0.2594, 0.9268, 0.9398], ["O", "2i", 0.3279, 0.4743, 0.1276]], "relaxed_in": "r²SCAN", "starting_structure": "a guess, made by putting other elements into another crystal's structure, and relaxing or resizing it with learned potentials", "slab": {"atoms": 66, "thickness_A": 15.5, "surface_cell": {"a": 5.26, "b": 10.19, "gamma": 87.1}}}, "ground_state": {"method": "r²SCAN", "program": "dft", "energy_above_hull_meV_per_atom": 41, "magnetic_order": "none"}, "notes_on_the_results": {"notes": ["Relaxing forms new Mg–O bonds of 2.02 Å in place of severed ones.", "It moves O atoms by up to 1.0 Å, so the values are of a face that has rearranged, and may no longer end as it was cut.", "Another cut of this face gives 1.25 J/m².", "The remaining notes are on the crystal's structure and ground state.", "The crystal's relaxation began in space group P-1 with 22 atoms in the primitive cell, and ended within 0.03 Å of a smaller cell in that group."]}, "run_times": {"this_property": ["The learned potential PET-OMat, first guess at the structure, which DFT may not use (11 atoms): 12 s on 4 vCPUs (AMD EPYC).", "The learned potential PET-OMat, screening and relaxations of candidate slabs, 4 runs (at most 128 atoms): from 63 s (1 face) to 7.5 min (15 faces) on 16 vCPUs (AMD EPYC), summing to 11 min.", "r²SCAN relaxation in a fixed cell, 8 runs (cell with vacuum): from 11 s (22 atoms, 12 k-points, 6 steps) to 44 s (55 atoms, 12 k-points, 10 steps) on 16 vCPUs (AMD EPYC), summing to 3.0 min.", "r²SCAN single point, 8 runs: from 9 s (11 atoms, 80 k-points) to 24 s (22 atoms, 16 k-points, cell with vacuum) on 4 vCPUs (AMD EPYC), summing to 1.9 min.", "r²SCAN single point, 7 runs (cell with vacuum): from 10 s (33 atoms, 16 k-points) to 25 s (66 atoms, 8 k-points) on 16 vCPUs (AMD EPYC), summing to 1.8 min.", "r²SCAN single point with band energies, 4 runs (cell with vacuum): from 24 s (33 atoms, 16 k-points, bands at 38 k-points) to 44 s (66 atoms, 8 k-points, bands at 22 k-points) on 16 vCPUs (AMD EPYC), summing to 2.3 min.", "r²SCAN single point with band energies, 2 runs (11 atoms, bands at 1 k-point): 6 s (36 k-points) and 8 s (48 k-points) on 4 vCPUs (AMD EPYC).", "HSE06 single point with band energies (11 atoms, 36 k-points, bands at 5 k-points): 12 s on 16 vCPUs (AMD EPYC).", "HSE06 single point, 3 runs (cell with vacuum): from 21 s (22 atoms, 9 k-points) to 45 s (44 atoms, 6 k-points) on 16 vCPUs (AMD EPYC), summing to 91 s.", "Together these used 5.5 vCPU-hours.", "These runs were for 4 cuts of its faces together."]}}